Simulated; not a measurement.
{"formula": "Mg6AuAl2", "space_group": "P-62m", "property": "electric field gradients and quadrupole couplings", "method": {"name": "r²SCAN", "program": "dft", "known_error": "These runs use's own PAW data, which differ from the ground state's."}, "notes": ["The gradients are for atoms at rest. Vzz is the tensor's principal value of largest size. A coupling is the size of eQVzz/h, for the isotope's tabulated quadrupole moment Q (Stone, IAEA, INDC(NDS)-0833, 2021). A site's number counts its element's sites in the structure's order.", "Spin–orbit coupling is left out, which can move the gradients at and beside Au. In our tests it moved some heavy elements' by next to nothing, and Bi's in Bi₂Se₃ by over half."], "caution": "Some of these results are doubtful; see the notes after them.", "values": {"sites": {"Mg1": {"Vzz_1e21_V_per_m2": 0.22, "asymmetry": 0.18, "isotope": "25Mg", "quadrupole_coupling_size_MHz": 1.05, "highest_NQR_line_MHz": 0.312}, "Mg2": {"Vzz_1e21_V_per_m2": -0.5, "asymmetry": 0.42, "isotope": "25Mg", "quadrupole_coupling_size_MHz": 2.4, "highest_NQR_line_MHz": 0.698}, "Au": {"Vzz_1e21_V_per_m2": 13.3, "asymmetry": 0.0, "Vzz_axis": "along c", "isotope": "197Au", "quadrupole_coupling_size_MHz": 176, "highest_NQR_line_MHz": 88.0}, "Al": {"Vzz_1e21_V_per_m2": 2.52, "asymmetry": 0.0, "isotope": "27Al", "quadrupole_coupling_size_MHz": 8.92, "highest_NQR_line_MHz": 2.68}}}, "structure": {"cell": {"a": 7.943, "c": 3.288}, "sites": [["Mg", "3f", 0.3748, 0, 0], ["Mg", "3g", 0.7249, 0, 0.5], ["Au", "1a", 0, 0, 0], ["Al", "2d", "1/3", "2/3", 0.5]], "relaxed_in": "r²SCAN", "starting_structure": "a calculated one from the Alexandria database"}, "ground_state": {"method": "r²SCAN", "program": "dft", "energy_above_hull_meV_per_atom": 34, "magnetic_order": "none"}, "notes_on_the_results": {"notes": ["By Löwdin's projections in the DFT code, Au's d orbitals hold 9.82 electrons, and dxy + dx²−y² − (dxz + dyz)/2 − dz² is −0.02, with z along the axis of Vzz. These counts move charge from anions to cations, so they compare only between sites with like neighbours, and to about 0.03 electron. A positive imbalance makes Vzz more positive, but uneven p orbitals, which aren't counted, often outweigh it.", "The gradient at Au is less sure than the known error says. Those of linear gold(I) were 11 to 38% too small, and those of square-planar gold(III) up to 1.9 mm/s off, most of all where the measured one is near zero.", "At Mg1, Mg2 and Al, a coarser mesh of k-points may change the gradient by up to a quarter, or by 0.04 × 10²¹ V/m² where it is small."]}, "run_times": {"this_property": ["r²SCAN single point with electric field gradients (9 atoms, 3,025 k-points): 2.7 min on 4 vCPUs (Intel Xeon).", "r²SCAN single point with electric field gradients on a coarser k-mesh as a check (9 atoms, 1,216 k-points): 35 s on 4 vCPUs (Intel Xeon).", "r²SCAN single point (9 atoms, 735 k-points): 25 s on 4 vCPUs (AMD EPYC).", "Together these used 15 vCPU-minutes."]}}